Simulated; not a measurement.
{"formula": "LaPt2GaGe", "space_group": "P4/nmm", "property": "plasma frequency and Fermi velocity", "method": {"name": "r²SCAN", "program": "The DFT code and BoltzTraP2 26.3.1", "known_error": "In our tests on 28 metals, its plasma frequencies missed the measured ones by 13% in the median and were mostly too high, most of all in the magnets Fe and FeSn, at 1.7 and 2.6 times the measured."}, "notes": ["BoltzTraP2 interpolated the bands from 660 irreducible k-points. The sums over the Fermi surface are at 300 K, without spin–orbit coupling. The plasma frequency is Drude's, unscreened. All electrons are taken to have one mean free path λ, which isn't calculated. Correlations that make electrons heavier are left out."], "structure": {"origin_choice": 2, "cell": {"a": 4.359, "c": 10.25}, "sites": [["La", "2c", 0.25, 0.25, 0.2531], ["Pt", "2a", 0.75, 0.25, 0], ["Pt", "2c", 0.25, 0.25, 0.6311], ["Ga", "2b", 0.75, 0.25, 0.5], ["Ge", "2c", 0.25, 0.25, 0.8716]], "relaxed_in": "r²SCAN", "starting_structure": "a calculated one from the Open Quantum Materials Database"}, "values": {"plasma_frequency_eV": 4.53, "rms_fermi_velocity_1e5_m_per_s": 5.4, "resistivity_times_mean_free_path_1e-16_ohm_m2": 13.4, "lowest_plasma_frequency_eV": 2.89, "highest_plasma_frequency_eV": 5.15, "resistivity_times_mean_free_path_along_best_axis_1e-16_ohm_m2": 10.3, "resistivity_times_mean_free_path_along_worst_axis_1e-16_ohm_m2": 33.4}, "ground_state": {"method": "r²SCAN", "program": "dft", "energy_above_hull_meV_per_atom": 1, "magnetic_order": "none"}, "notes_on_the_results": {"notes": ["The plasma frequency is 5.15 eV in the ab plane and 2.89 along c, with a root mean square of 4.53. On their own k-mesh, these sums have 0.52 states per eV and atom at the Fermi level.", "The resistivity times λ is 10.3 × 10⁻¹⁶ Ω m² in the ab plane and 33.4 along c, with a harmonic mean of 13.4."]}, "run_times": {"this_property": ["r²SCAN single point with band energies (10 atoms, 256 k-points, bands at 50 k-points): 23 s on 4 vCPUs (AMD EPYC).", "r²SCAN single point with band energies, 6 runs (10 atoms, 256 k-points): from 8 s (bands at 115 k-points) to 25 s (bands at 320 k-points) on 16 vCPUs (AMD EPYC), summing to 1.9 min.", "BoltzTraP2, band interpolation and Boltzmann transport, 4 runs (10 atoms, 8 bands): from 4 s (50 irreducible k-points) to 8 s (660 irreducible k-points) on 4 vCPUs (Intel Xeon), summing to 22 s.", "Together these used 34 vCPU-minutes."]}}